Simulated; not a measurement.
{"formula": "Zr4Ni2H9", "space_group": "P-1", "property": "plasma frequency and Fermi velocity", "method": {"name": "r²SCAN", "program": "The DFT code and BoltzTraP2 26.3.1", "known_error": "In our tests on 28 metals, its plasma frequencies missed the measured ones by 13% in the median and were mostly too high, most of all in the magnets Fe and FeSn, at 1.7 and 2.6 times the measured."}, "notes": ["BoltzTraP2 interpolated the bands from 3362 irreducible k-points. The sums over the Fermi surface are at 300 K, without spin–orbit coupling. The plasma frequency is Drude's, unscreened. All electrons are taken to have one mean free path λ, which isn't calculated. Correlations that make electrons heavier are left out.", "The remaining notes are on the crystal's structure and ground state.", "A measured crystal that otherwise matches it is reported with a distortion to a lower symmetry, which the calculated one lacks."], "structure": {"cell": {"a": 5.576, "b": 5.587, "c": 8.828, "alpha": 81.97, "beta": 97.67, "gamma": 105.13}, "sites": [["Zr", "2i", 0.1654, 0.5043, 0.1605], ["Zr", "2i", 0.2494, 0.0757, 0.9211], ["Zr", "2i", 0.2488, 0.3966, 0.5789], ["Zr", "2i", 0.3214, 0.9838, 0.3338], ["Ni", "2i", 0.1527, 0.8487, 0.6528], ["Ni", "2i", 0.374, 0.6244, 0.8743], ["H", "2i", 0.0013, 0.2484, 0.9988], ["H", "2i", 0.005, 0.2422, 0.7497], ["H", "2i", 0.1202, 0.709, 0.4998], ["H", "2i", 0.1448, 0.249, 0.3556], ["H", "2i", 0.338, 0.2297, 0.1377], ["H", "2i", 0.3458, 0.0664, 0.5589], ["H", "2i", 0.3722, 0.6163, 0.3768], ["H", "2i", 0.3778, 0.8723, 0.1221], ["H", "2i", 0.4197, 0.4012, 0.7978]], "relaxed_in": "r²SCAN", "starting_structure": "a measured one, of the deuterated compound, from the Crystallography Open Database"}, "values": {"plasma_frequency_eV": 2.09, "rms_fermi_velocity_1e5_m_per_s": 2.22, "resistivity_times_mean_free_path_1e-16_ohm_m2": 27.0, "lowest_plasma_frequency_eV": 1.91, "highest_plasma_frequency_eV": 2.29, "resistivity_times_mean_free_path_along_best_axis_1e-16_ohm_m2": 24.4, "resistivity_times_mean_free_path_along_worst_axis_1e-16_ohm_m2": 30.2}, "ground_state": {"method": "r²SCAN", "program": "dft", "energy_above_hull_meV_per_atom": 48, "magnetic_order": "none"}, "notes_on_the_results": {"notes": ["The plasma frequency is 2.29 eV at 22° from [111], 2.06 at 15° from [10−1] and 1.91 at 14° from b, with a root mean square of 2.09. On their own k-mesh, these sums have 0.30 states per eV and atom at the Fermi level.", "The resistivity times λ is 24.4 × 10⁻¹⁶ Ω m² at 12° from [111], 27.2 at 25° from [10−1] and 30.2 at 19° from b, with a harmonic mean of 27.0.", "The remaining notes are on the crystal's structure and ground state.", "The crystal's relaxation began in space group P-1 with 60 atoms in the primitive cell, and ended within 0.03 Å of a smaller cell in that group."]}, "run_times": {"this_property": ["r²SCAN single point with band energies, 9 runs (30 atoms, 168 k-points): from 29 s (bands at 163 k-points) to 77 s (bands at 1,121 k-points) on 16 vCPUs (AMD EPYC), summing to 7.5 min.", "BoltzTraP2, band interpolation and Boltzmann transport, 3 runs (30 atoms, 6 bands): from 2 s (163 irreducible k-points) to 8 s (1,191 irreducible k-points) on 4 vCPUs (AMD EPYC), summing to 12 s.", "BoltzTraP2, band interpolation and Boltzmann transport (30 atoms, 6 bands, 3,362 irreducible k-points): 23 s on 32 vCPUs (Intel Xeon).", "Together these used 2.2 vCPU-hours."]}}